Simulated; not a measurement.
{"formula": "Ca2Ge7O16", "space_group": "P-4b2", "property": "point defect", "of": {"defect": "Ca vacancy"}, "method": {"name": "HSE06 supercell at one k-point, with the atoms relaxed from where r²SCAN left them after a search in PBEsol, and corrected for its size, with r²SCAN's changes of energy in a larger supercell of 200 atoms", "program": "VASP 6.6.1, with our DFT code for the band gap and the permittivities, and pydefect 0.10.1 for the correction", "known_error": "This sort of defect wasn't checked systematically, but donors' levels deeper than 0.1 eV were 0.3 eV from measured ones on average, and anion vacancies' 0.5 eV; it binds localised holes less deeply than our study in r²SCAN, by up to 2 eV in the widest gaps; those tests had no larger supercell and no relaxation in the hybrid."}, "notes": ["Charges from +4 to −2 were calculated, in a supercell of 100 atoms whose images lie 9.3 Å apart. There, at one mean-value k-point, away from Γ, VASP relaxed 51 defect structures with PBEsol, and then, with r²SCAN, the best at each charge that the defect held. A relaxation stops, often at its first step in the second functional, once it is predicted to gain under 4 meV more in the first or 8 meV in the second, and that gain is counted. One that runs out of steps may have up to 50 meV left. The size correction (after Kumagai and Oba) uses a static permittivity of 9.4 to 9.6 by axis.", "The remaining notes are on the crystal's structure and ground state.", "The gap in r²SCAN is typically 20 to 30% too narrow, by our tests."], "caution": "Some of these results are doubtful; see the notes after them.", "structure": {"cell": {"a": 11.372, "c": 4.651}, "sites": [["Ca", "4g", 0.1648, 0.6648, 0], ["Ge", "2d", 0, 0.5, 0.5], ["Ge", "4g", 0.3664, 0.8664, 0], ["Ge", "8i", 0.0666, 0.1875, 0.4904], ["O", "8i", 0.001, 0.3833, 0.2519], ["O", "8i", 0.0279, 0.2806, 0.7759], ["O", "8i", 0.0678, 0.8598, 0.3387], ["O", "8i", 0.1698, 0.2343, 0.2311]], "relaxed_in": "r²SCAN", "starting_structure": "a measured one from the Crystallography Open Database"}, "values": {"stable_charges": null, "transition_levels": null}, "ground_state": {"method": "r²SCAN", "program": "our DFT code", "energy_above_hull_meV_per_atom": 2, "magnetic_order": "none"}, "notes_on_the_results": {"notes": ["VASP then relaxed the perfect cell and eight of the defect's structures in HSE06, on the same lattice. The perfect cell's atoms moved by up to 0.02 Å, which gained 0.05 eV, and the defect's structures were given the same moves beforehand. The valence-band top is the perfect cell's highest level, moved by r²SCAN's step from its k-point to the true top. The gap of 5.10 eV is HSE06's by our DFT code on r²SCAN's structure, plus the 0.05 eV by which relaxing widened it at the cell's k-point.", "With r²SCAN, VASP also relaxed the states that are stable or nearly so in a larger supercell, of 200 atoms whose images lie 14.7 Å apart, and corrected them likewise. That changed their energies by +0.69 eV at +4, +0.55 eV at +3, +0.35 eV at +2, +0.16 eV at +1, +0.05 eV at 0, +0.06 eV at −1 and +0.14 eV at −2. HSE06 wasn't run in that cell, and its energies at those charges are given the same changes. A still larger cell might move a level by up to as much again, either way.", "Its levels in HSE06 aren't settled, since not every run finished soundly.", "Counting from the valence-band top, the study from r²SCAN's energies, in HSE06's gap of 5.05 eV on r²SCAN's structure, has (+3/+2) at 0.37 eV; (+2/+1) at 0.78 eV; (+1/0) at 0.93 eV; (0/−1) unsettled at 0.94 eV; (−1/−2) at 2.01 eV. That study's energy at a charge of −1 isn't plain r²SCAN's, whose self-interaction tends to spread a carrier. The trapped hole's energy is taken from its orbital, as calculated in the same structure without that carrier.", "These further numbers aren't settled. By HSE06's own states, at +4, +3, +2, +1, 0, −1 and −2, (+3/+2) lies 0.51 eV above the valence-band top, (+2/0) lies 0.89 eV above the valence-band top, the metastable (−1/−2) lies 1.42 eV above the valence-band top and (0/−2) lies 1.58 eV above the valence-band top."]}, "run_times": {"this_property": ["Our DFT code, r²SCAN single point (50 atoms, 16 k-points): 20 s on 4 vCPUs (AMD EPYC).", "Our DFT code, HSE06 single point with band energies (50 atoms, 8 k-points, bands at 3 k-points): 2.9 min on 16 vCPUs (AMD EPYC).", "Our DFT code, r²SCAN single point with band energies (50 atoms, 32 k-points, bands at 4 k-points): 15 s on 16 vCPUs (AMD EPYC).", "Our DFT code, r²SCAN DFPT Γ-point phonons, permittivity and Born charges with their ground state (50 atoms, 16 k-points, further k-points of its own for the field's response): 3.5 min on 16 vCPUs (AMD EPYC).", "pydefect, finite-size charge corrections, 72 runs: 2 to 7 s each on 4 vCPUs, summing to 3.8 min.", "Its runs, timed or not, include those on the perfect crystal, and the semilocal search for the defect's structures."]}}